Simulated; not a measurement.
{"subject": "Diffusion of one Ni adatom at a close-packed step of Cu(100)", "series": ["Adatoms at a close-packed step of Cu(100), in which the adatom changes", "Ni adatoms at a close-packed step of metals' fcc (100) faces, in which the substrate's metal changes"], "substrate": "The cell has Cu₈₀ and one adatom, in 10.07 × 11.54 Å at 84°, and is 22.9 Å high. It was cut from the fcc crystal (a = 3.561 Å in r²SCAN+rVV10), with close-packed rows along x, and its lowest 40 atoms are held. The slab is the vicinal (9 1 1) face, whose straight steps have no kinks and lie only four or five rows apart. The clean slab was relaxed in each semilocal method, also from one random shake, which found nothing lower by over 0.02 eV. No other reconstruction was tried, whatever the real face does.", "method": {"r²SCAN+rVV10": "Plane-wave PAW in the DFT code, with a cutoff of 510 eV (the middle of a smooth one), 3 × 3 k-points centred on Γ, Gaussian smearing of 0.15 eV extrapolated to zero, and a dipole correction. Spin is collinear, with a free moment. Each site and saddle is converged to 0.03 eV/Å on DFT's own forces, and each saddle's DFT curvature along its path is negative or nearly zero, unless a doubt says otherwise. Forces had an SCF tolerance of 1e-6 eV an atom, which is looser than the default. Each energy had the default, and the program's search for lower electronic states.", "PBEsol": "Converged in the same way at its own lattice constant (+0.1%), with a cutoff of 420 eV. Its points began at r²SCAN+rVV10's, and it had no search of its own for other sites or paths.", "RPBE": "Converged in the same way at its own lattice constant (+3.2%), with a cutoff of 420 eV. Its points began at r²SCAN+rVV10's, and it had no search of its own for other sites or paths.", "search": "The learned potential PET-OMat-S v1.0.0, corrected to this case's 29 r²SCAN+rVV10 points, proposed the structures. From 19 unlike places it found 4 sites and traced 6 paths between sites, and 1 exchange with one surface atom, of which DFT followed the lowest if it came within about 0.6 eV of the hops. Every energy here is DFT's, but which sites a saddle joins, and the stability of each point in other directions, rest on that corrected potential.", "left_out": "The energies have no zero-point or thermal part, and no spin–orbit coupling. The cell is neutral, and the surface has no defects but those named."}, "known_errors": ["Against 5 measured barriers along steps, r²SCAN+rVV10's median error is 35% (0.27 eV), and against 10 measured Ehrlich–Schwoebel barriers it is 0.15 eV (120% of their mean size), with 0.68 eV the worst. PBEsol's are 39% and 136%, and RPBE's 30% and 98%. Always guessing the median measured value would err by 18% and 0.05 eV (44%), so both miss our marks. It was noticed afterwards that one measured descent probably counts from a trap at the step's brink. Counted so, r²SCAN+rVV10's median error falls to 0.10 eV (85%), which still misses. Real steps have kinks, at which descent can be easier. On flat faces, mostly of metals, r²SCAN+rVV10's barriers have a median error of 26% against 87 measurements, which misses our mark of 20%.", "Against 26 measured adsorption energies of metal atoms, nearly all on metals, r²SCAN+rVV10's median error is 26% (0.53 eV; always guessing the measured median gives 15%), and it binds too strongly in 21. That misses our mark of 10%.", "A harder search from other starts, begun on another potential, was made for 7 random cases of this sort (1 slower one had not ended, and may do worse). It changed none of 27 barriers by over 0.03 eV, and 1 more had a value in only one of the searches. Rearranged structures are only met by chance, and it met one over 0.1 eV below the usual search's lowest in none of those cases.", "In 4 random cases at steps, one more layer with a finer k-mesh and more vacuum changed barriers by a mean of 0.02 eV (4% of their mean size) and at most 0.05 eV, and adsorption energies by a mean of 0.01 eV (1% or less of their mean size) and at most 0.01 eV. It changed one case's Ehrlich–Schwoebel barriers by more, from +0.09 to -0.06 eV by a hop, and from -0.07 to -0.16 by exchange. Wider terraces weren't tried. "], "meanings": "An adsorption energy is from the clean slab and the free atom, and is negative where the atom binds. The terrace's hop runs along the step, between the first and second rows behind the edge's own. A barrier for descending counts from the lowest site at the brink, or from the terrace's if the brink has none. An Ehrlich–Schwoebel barrier is the descent's saddle less that of the terrace's hop. In an exchange the adatom takes the place of an atom of the edge, and pushes it out to the step's foot. Exchange on the terrace and along the foot isn't covered, though on some (100) faces it is the terrace's easier move.", "energies_eV": {"barrier for hopping on the terrace": {"r²SCAN+rVV10": 0.673, "PBEsol": 0.854, "RPBE": 0.732}, "barrier for hopping along the step's foot": {"r²SCAN+rVV10": 0.422, "PBEsol": 0.491, "RPBE": 0.422}, "barrier for descending by a hop": {"r²SCAN+rVV10": 0.984, "PBEsol": 1.31, "RPBE": 1.051}, "Ehrlich–Schwoebel barrier, by a hop": {"r²SCAN+rVV10": 0.358, "PBEsol": 0.474, "RPBE": 0.331}, "barrier for descending by exchange": {"r²SCAN+rVV10": 0.549, "PBEsol": 0.537, "RPBE": 0.472}, "Ehrlich–Schwoebel barrier, by exchange": {"r²SCAN+rVV10": -0.078, "PBEsol": -0.299, "RPBE": -0.248}, "energy at the step's foot, from the terrace": {"r²SCAN+rVV10": -0.506, "PBEsol": -0.531, "RPBE": -0.4}, "adsorption energy at the step's foot": {"r²SCAN+rVV10": -3.916, "PBEsol": -4.596, "RPBE": -3.349}}, "agreement_between_methods": ["The barrier for hopping along the step's foot spans 0.069 eV among these 3 methods, or 16% of their mean size.", "The adsorption energy at the step's foot spans 1.247 eV among these 3 methods, or 32% of their mean size.", "Of descent by a hop and descent by exchange, descent by exchange is lower in r²SCAN+rVV10, PBEsol and RPBE.", "They agree on the sign of each energy that more than one of them gives."], "rates_per_second": {"about": "At 25, 100, 250 and 400 °C, for crossing one copy of that saddle from the site that its barrier counts from, by transition-state theory with no tunnelling or recrossing. Every method takes r²SCAN+rVV10's prefactors, which treat the adatom alone, on a held slab, as a quantum harmonic oscillator. The prefactors haven't been checked against measurements, and an error of 0.1 eV in a barrier changes a rate 49-fold at 25 °C and 5.6-fold at 400 °C.", "hopping on the terrace": {"prefactor": "4.3e12, 4.2e12, 4.2e12, 4.2e12 (from vibrations of 4.3, 4.4 and 5.2 THz at the site, and 4.0 and 6.0 THz across the saddle)", "r²SCAN+rVV10": "1.8e1, 3.4e3, 1.4e6, 3.8e7", "PBEsol": "1.6e-2, 1.2e1, 2.5e4, 1.7e6", "RPBE": "1.8e0, 5.5e2, 3.7e5, 1.4e7", "fastest_over_slowest": "1.1e3, 2.8e2, 55, 23"}, "hopping along the step's foot": {"prefactor": "5.6e12, 5.5e12, 5.5e12, 5.4e12 (from vibrations of 4.4, 5.0 and 5.8 THz at the site, and 3.9 and 6.0 THz across the saddle)", "r²SCAN+rVV10": "4.1e5, 1.1e7, 4.7e8, 3.8e9", "PBEsol": "2.8e4, 1.3e6, 1.0e8, 1.1e9", "RPBE": "4.1e5, 1.1e7, 4.7e8, 3.8e9", "fastest_over_slowest": "15, 8.5, 4.6, 3.3"}, "descending by a hop": {"prefactor": "5.0e12, 5.0e12, 4.9e12, 4.9e12 (from vibrations of 4.4, 4.5 and 5.3 THz at the site, and 3.7 and 5.8 THz across the saddle)", "r²SCAN+rVV10": "1.2e-4, 2.5e-1, 1.6e3, 2.1e5", "PBEsol": "3.6e-10, 1.0e-5, 1.2e0, 7.6e2", "RPBE": "8.6e-6, 3.2e-2, 3.7e2, 6.6e4", "fastest_over_slowest": "3.2e5, 2.5e4, 1.4e3, 2.8e2"}, "descending by exchange": {"prefactor": "4.3e12, 4.2e12, 4.2e12, 4.2e12 (assumed to be that for hopping on the terrace, so these rates may be tenfold off or more)", "r²SCAN+rVV10": "2.2e3, 1.6e5, 2.2e7, 3.3e8", "PBEsol": "3.6e3, 2.4e5, 2.8e7, 4.0e8", "RPBE": "4.5e4, 1.8e6, 1.2e8, 1.2e9", "fastest_over_slowest": "20, 11, 5.5, 3.8"}}, "sites_and_saddles_in_r²SCAN+rVV10": {"terrace site": {"nearest_neighbours_A": "2 Cu at 2.35, 2 Cu at 2.37", "distance_beyond_the_edge's_row_A": -3.76, "height_over_the_edge's_row_A": 1.6, "most_displaced_atom_of_the_slab": "Cu, by 0.05 Å", "adatom's_Bader_charge_e": 0.01, "adatom's_Hirshfeld_moment_muB": 0.94, "cell's_moment_muB": 0.95, "change_in_the_work_function_eV": -0.16, "atoms_around_the_adatom_A": "Ni 0.00 0.00 0.00; Cu -1.28 -1.02 -1.68; Cu 1.29 -1.02 -1.68; Cu 1.29 1.50 -1.30; Cu -1.28 1.51 -1.30; Cu 0.00 0.53 -3.24; Cu 0.00 -1.95 -3.61; Cu -2.51 0.53 -3.24; Cu 2.52 0.53 -3.24; Cu 0.00 3.02 -2.85"}, "saddle on the terrace": {"energy_over_the_terrace_site_eV": 0.673, "nearest_neighbours_A": "1 Cu at 2.27, 1 Cu at 2.28", "distance_beyond_the_edge's_row_A": -3.73, "height_over_the_edge's_row_A": 1.86, "most_displaced_atom_of_the_slab": "Cu, by 0.08 Å", "adatom's_Bader_charge_e": 0.07, "adatom's_Hirshfeld_moment_muB": 1.1, "cell's_moment_muB": 1.05, "change_in_the_work_function_eV": -0.25, "adatom's_rough_share_of_the_motion_along_the_path": 0.94, "atoms_around_the_adatom_A": "Ni 0.00 0.00 0.00; Cu 0.01 -1.01 -2.03; Cu 0.01 1.58 -1.64; Cu -2.48 -0.96 -1.92; Cu -2.48 1.49 -1.55; Cu 2.49 1.49 -1.55; Cu 2.49 -0.96 -1.92; Cu -1.26 0.56 -3.52; Cu 1.27 0.55 -3.53; Cu 0.01 -3.45 -2.35; Cu 0.00 4.00 -1.26"}, "site at the brink": {"energy_over_the_terrace_site_eV": 0.046, "nearest_neighbours_A": "2 Cu at 2.34, 2 Cu at 2.36", "distance_beyond_the_edge's_row_A": -1.23, "height_over_the_edge's_row_A": 1.54, "most_displaced_atom_of_the_slab": "Cu, by 0.06 Å", "adatom's_Bader_charge_e": -0.02, "adatom's_Hirshfeld_moment_muB": 0.83, "cell's_moment_muB": 0.8, "change_in_the_work_function_eV": -0.17, "atoms_around_the_adatom_A": "Ni 0.00 0.00 0.00; Cu -1.28 -1.05 -1.64; Cu 1.29 -1.05 -1.64; Cu -1.28 1.48 -1.31; Cu 1.28 1.48 -1.31; Cu 0.00 0.52 -3.18; Cu 0.00 -1.97 -3.57; Cu -2.51 0.53 -3.19; Cu 0.00 3.05 -2.74; Cu 2.52 0.52 -3.19"}, "saddle of the descent by a hop": {"energy_over_the_terrace_site_eV": 1.03, "nearest_neighbours_A": "2 Cu at 2.30", "distance_beyond_the_edge's_row_A": 0.56, "height_over_the_edge's_row_A": 1.81, "most_displaced_atom_of_the_slab": "Cu, by 0.03 Å", "adatom's_Bader_charge_e": 0.06, "adatom's_Hirshfeld_moment_muB": 1.19, "cell's_moment_muB": 1.18, "change_in_the_work_function_eV": -0.31, "adatom's_rough_share_of_the_motion_along_the_path": 0.98, "atoms_around_the_adatom_A": "Ni 0.00 0.00 0.00; Cu 1.29 -0.28 -1.88; Cu -1.30 -0.28 -1.88; Cu 0.00 1.32 -3.26; Cu -1.26 -2.74 -2.21; Cu 1.26 -2.74 -2.21; Cu 0.00 -1.21 -3.75"}, "saddle of the descent by exchange": {"energy_over_the_terrace_site_eV": 0.595, "nearest_neighbours_A": "1 Cu at 2.23, 1 Cu at 2.26, 1 Cu at 2.31, 1 Cu at 2.42, 1 Cu at 2.53", "distance_beyond_the_edge's_row_A": -0.95, "height_over_the_edge's_row_A": 0.94, "most_displaced_atom_of_the_slab": "Cu, by 1.02 Å, with its neighbours 1 Ni at 2.26, 1 Cu at 2.31, 1 Cu at 2.35, 1 Cu at 2.55 Å", "adatom's_Bader_charge_e": -0.09, "adatom's_Hirshfeld_moment_muB": 0.26, "cell's_moment_muB": 0.22, "change_in_the_work_function_eV": 0.0, "adatom's_rough_share_of_the_motion_along_the_path": 0.45, "atoms_around_the_adatom_A": "Ni 0.00 0.00 0.00; Cu -0.91 -1.69 -1.14; Cu -0.83 2.05 -0.46; Cu 1.82 1.21 -0.75; Cu 1.70 -1.37 -1.04; Cu 0.43 0.15 -2.49; Cu -1.99 0.14 -2.56; Cu -3.20 1.16 -0.75; Cu 0.53 2.67 -2.27; Cu -3.34 -1.36 -1.11; Cu 0.47 -2.35 -3.02; Cu 2.99 0.16 -2.62; Cu -2.07 2.70 -2.30"}, "site at the step's foot": {"energy_over_the_terrace_site_eV": -0.506, "nearest_neighbours_A": "2 Cu at 2.33, 2 Cu at 2.40, 1 Cu at 2.44", "distance_beyond_the_edge's_row_A": 2.49, "height_over_the_edge's_row_A": -0.14, "most_displaced_atom_of_the_slab": "Cu, by 0.07 Å", "adatom's_Bader_charge_e": -0.06, "adatom's_Hirshfeld_moment_muB": 0.24, "cell's_moment_muB": 0.2, "change_in_the_work_function_eV": -0.04, "atoms_around_the_adatom_A": "Ni 0.00 0.00 0.00; Cu 1.31 -0.90 -1.70; Cu -1.31 -0.90 -1.70; Cu -1.27 1.58 -1.28; Cu 1.27 1.58 -1.28; Cu 0.00 -2.42 -0.24; Cu 0.00 0.59 -3.25; Cu 2.51 -2.46 -0.23; Cu -2.51 -2.46 -0.23; Cu 0.00 -1.88 -3.66; Cu 2.52 0.60 -3.25; Cu -2.52 0.60 -3.25; Cu 0.00 3.07 -2.86"}, "saddle along the step's foot": {"energy_over_the_terrace_site_eV": -0.084, "nearest_neighbours_A": "1 Cu at 2.25, 1 Cu at 2.46, 1 Cu at 2.49, 1 Cu at 2.50", "distance_beyond_the_edge's_row_A": 2.23, "height_over_the_edge's_row_A": 0.23, "most_displaced_atom_of_the_slab": "Cu, by 0.20 Å", "adatom's_Bader_charge_e": 0.07, "adatom's_Hirshfeld_moment_muB": 1.02, "cell's_moment_muB": 0.97, "change_in_the_work_function_eV": -0.12, "adatom's_rough_share_of_the_motion_along_the_path": 0.87, "atoms_around_the_adatom_A": "Ni 0.00 0.00 0.00; Cu -0.01 -0.63 -2.16; Cu -0.01 1.85 -1.61; Cu 1.23 -2.10 -0.54; Cu -1.24 -2.10 -0.54; Cu 2.50 -0.54 -1.94; Cu -2.52 -0.55 -1.94; Cu 2.49 1.91 -1.62; Cu -2.51 1.90 -1.62; Cu 1.26 0.92 -3.59; Cu -1.28 0.92 -3.59; Cu -0.01 -3.12 -2.43"}}, "clean_surface": {"work_function_eV": {"r²SCAN+rVV10": 4.56, "PBEsol": 4.6, "RPBE": 4.28}}, "free_atom": {"moment_muB": {"r²SCAN+rVV10": 2.0, "PBEsol": 2.0, "RPBE": 2.0}}, "run_times": ["r²SCAN+rVV10 relaxation of a bulk metal in the DFT code (1 atoms): 8 s on 8 vCPUs (AMD EPYC).", "r²SCAN+rVV10 relaxation of a clean slab (80 atoms): 394 s on 16 vCPUs (AMD EPYC).", "search for sites and paths on the learned potential PET-OMat-S v1.0.0 (81 atoms): 184 s on 8 vCPUs (AMD EPYC).", "r²SCAN+rVV10 single points that steer the search in the DFT code, 6 runs (81 atoms): 693 to 1,980 s each on 16 vCPUs (AMD EPYC, Intel Xeon, Intel Xeon 6975P-C).", "search for sites and paths on the learned potential PET-OMat-S v1.0.0, corrected to the DFT points so far, 3 runs (81 atoms): 215 to 342 s each on 8 vCPUs (AMD EPYC).", "r²SCAN+rVV10 points that settle a minimum, and its search for lower states, in the DFT code, 3 runs (81 atoms): 576 to 2,188 s each on 16 vCPUs (AMD EPYC).", "r²SCAN+rVV10 points that settle a saddle, and its search for lower states, in the DFT code, 4 runs (81 atoms): 2,194 to 5,502 s each on 16 vCPUs (AMD EPYC, Intel Xeon, Intel Xeon Platinum 8488C).", "r²SCAN+rVV10 single point of a clean slab, with the search for lower states, in the DFT code (80 atoms): 493 s on 16 vCPUs (AMD EPYC).", "r²SCAN+rVV10 states of a free atom in the DFT code (1 atoms): 150 s on 8 vCPUs (AMD EPYC).", "r²SCAN+rVV10 single points for the adatom's vibrations in the DFT code, 6 runs (81 atoms): 1,799 to 10,606 s each on 16 vCPUs (AMD EPYC, Intel Xeon).", "PBEsol relaxation of a bulk metal in the DFT code (1 atoms): 7 s on 8 vCPUs (AMD EPYC).", "PBEsol relaxation of a clean slab, 2 runs (80 atoms): 33 to 232 s each on 16 vCPUs (AMD EPYC).", "PBEsol single point of a clean slab, with the search for lower states, in the DFT code (80 atoms): 256 s on 16 vCPUs (AMD EPYC).", "PBEsol states of a free atom in the DFT code (1 atoms): 58 s on 8 vCPUs (AMD EPYC).", "PBEsol points that settle a minimum, and its search for lower states, in the DFT code, 3 runs (81 atoms): 456 to 595 s each on 16 vCPUs (AMD EPYC, Intel Xeon).", "PBEsol points that settle a saddle, and its search for lower states, in the DFT code, 4 runs (81 atoms): 419 to 4,991 s each on 16 vCPUs (AMD EPYC, Intel Xeon).", "RPBE relaxation of a bulk metal in the DFT code (1 atoms): 6 s on 8 vCPUs (AMD EPYC).", "RPBE relaxation of a clean slab, 2 runs (80 atoms): 34 to 230 s each on 16 vCPUs (AMD EPYC).", "RPBE single point of a clean slab, with the search for lower states, in the DFT code (80 atoms): 323 s on 16 vCPUs (AMD EPYC).", "RPBE states of a free atom in the DFT code (1 atoms): 18 s on 8 vCPUs (AMD EPYC).", "RPBE points that settle a minimum, and its search for lower states, in the DFT code, 3 runs (81 atoms): 876 to 5,953 s each on 16 vCPUs (AMD EPYC, Intel Xeon).", "RPBE points that settle a saddle, and its search for lower states, in the DFT code, 4 runs (81 atoms): 460 to 1,605 s each on 16 vCPUs (AMD EPYC, Intel Xeon)."]}